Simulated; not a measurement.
{"formula": "SrCuScSeS2", "space_group": "Cmcm", "property": "large polarons", "method": {"name": "r²SCAN, by Fröhlich's model and Feynman's solution of it, from the band masses, the Born charges and the vibrations at Γ", "program": "dft", "known_error": "In our tests on six simple semiconductors and halides, the electrons' coupling lay within 20% of the value that follows from measurements in five (listed by Devreese, arXiv:cond-mat/0004497) and was half of it in CuCl (whose measured phonon we took from memory), and holes, edges of d or f bands and compounds of Pb, Bi or Po weren't tested."}, "notes": ["Spin–orbit coupling is left out. Where an edge is made of the levels of Se, other than s levels, it can change that carrier's mass severalfold, and the other values change with the mass.", "Masses are in electron masses, at the polar phonons' energy from each band edge, and α is the Fröhlich coupling. The model leaves out short-range forces, which can trap a carrier whatever its α.", "Here k is in the reciprocal vectors of the cell that is given.", "The remaining notes are on the crystal's structure and ground state.", "r²SCAN puts Cu's and Ag's filled d levels too high, so such a compound's gap is typically 0.6 to 1.1 eV too narrow, and can close."], "caution": "Some of these results are doubtful; see the notes after them.", "structure": {"cell": {"a": 3.869, "b": 13.177, "c": 10.028}, "sites": [["Sr", "4c", 0, 0.2385, 0.25], ["Cu", "4c", 0, 0.5299, 0.25], ["Sc", "4a", 0, 0, 0], ["Se", "4c", 0, 0.9184, 0.25], ["S", "8f", 0, 0.3725, 0.562]], "relaxed_in": "r²SCAN", "starting_structure": "a calculated one from the Open Quantum Materials Database"}, "values": {"electron_frohlich_coupling": 1.9, "electron_polaron_binding_meV": 60, "electron_polaron_mass_m_e": 1.3, "hole_frohlich_coupling": 1.71, "hole_polaron_binding_meV": 54, "hole_polaron_mass_m_e": 0.95, "mean_longitudinal_polar_phonon_meV": 31}, "ground_state": {"method": "r²SCAN", "program": "dft", "energy_above_hull_meV_per_atom": 24, "magnetic_order": "none"}, "notes_on_the_results": {"notes": ["ε∞ is 6.98 and ε₀ is 18.9, and 1/ε∞ − 1/ε₀, as a mean over directions, is 0.0898. The longitudinal polar modes that screen most lie between 20 and 40 meV.", "Electrons, at the zone-boundary point k = (0, 1, 0): the conductivity mass is 0.86, and α uses ⟨√m⟩² = 0.96. Summed over the polar modes, α is 1.90, and with a mean phonon of 31 meV the length √(ħ/2mω) is 11.3 Å. The polaron is bound by 60.3 meV, and its mass is 1.3. With the band's anisotropy, the coupling is taken to add to the polaron's mass as α = 2.12 would in a round band. By direction and band, the masses run from about 0.47 to 1.7 or more, so one mass stands for them only roughly.", "Holes, at Γ: the conductivity mass is 0.61, and α uses ⟨√m⟩² = 0.77. Summed over the polar modes, α is 1.71, and with a mean phonon of 31 meV the length √(ħ/2mω) is 12.6 Å. The polaron is bound by 53.8 meV, and its mass is 0.95. With the band's anisotropy, the coupling is taken to add to the polaron's mass as α = 2.24 would in a round band. By direction and band, the masses run from about 0.25 to 2.6 or more, so one mass stands for them only roughly.", "With so narrow a calculated gap, ε∞ and a light band's mass can be far off, and the polarons' values with them."]}, "run_times": {"this_property": ["r²SCAN DFPT Γ-point phonons, permittivity and Born charges with their ground state (12 atoms, 96 k-points, further k-points of its own for the field's response): 1.7 min on 16 vCPUs (AMD EPYC).", "r²SCAN single point with band energies, 2 runs (12 atoms, 48 k-points, bands at 56 k-points): 23 to 24 s each on 4 vCPUs (AMD EPYC).", "Together these used 30 vCPU-minutes."]}}